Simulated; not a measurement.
{"formula": "SrGa2S4", "space_group": "Cccm", "property": "vacancy", "of": {"defect": "Sr vacancy", "charge": 0}, "method": {"name": "r²SCAN supercell, relaxed in a fixed cell", "program": "dft", "known_error": "In 25 pure metals the vacancy's energy was 0.3 eV from the measured one on average and up to 1.1 eV off, and five vacancies other than O's in compounds with a gap were 0.2 to 1.1 eV too low; no alloy or metallic compound was checked, and of magnetic compounds only two oxides, whose O vacancies were 0.3 and 0.9 eV too high."}, "notes": ["It is in a supercell of 70 atoms that repeats every 10.5 Å.", "In the compound the chemical potential of Sr is at most its element's, and wherever it is lower, the vacancy costs less by as much.", "Only the neutral defect was calculated, though in a crystal with a gap a charged one may cost less.", "The remaining notes are on the crystal's structure and ground state.", "A real form can lie above another if it is made at high pressure or temperature. DFT can also misrank two forms, as r²SCAN puts rutile above anatase, and hcp Co above bcc.", "The gap in r²SCAN is typically 20 to 30% too narrow, by our tests."], "caution": "Some of these results are doubtful; see the notes after them.", "structure": {"cell": {"a": 6.023, "b": 10.508, "c": 10.562}, "sites": [["Sr", "4a", 0, 0, 0.25], ["Ga", "8l", 0.0012, 0.2629, 0], ["S", "8k", 0.25, 0.25, 0.1636], ["S", "8l", 0.2318, 0.9133, 0]], "relaxed_in": "r²SCAN", "starting_structure": "a calculated one from the Materials Project"}, "values": {"formation_energy_with_its_atom_put_in_its_element_eV": 8.18, "element_as": "fcc Sr (space group Fm-3m, ferromagnetic in r²SCAN, unlike the real metal; the moments lower that metal by about 8 meV per Sr atom)", "change_of_net_moment_muB": 0.0}, "ground_state": {"method": "r²SCAN", "program": "dft", "energy_above_hull_meV_per_atom": 14, "magnetic_order": "none"}, "notes_on_the_results": {"notes": ["With no atom moved, it would take 8.60 eV in a run without spin, and perhaps far less with spin.", "Relaxing moves the nearest atoms: 8 S by between 0.93 Å inwards and 0.36 Å outwards. That counts only the distance from the site, and the whole move is up to 1.72 Å. The distances that shorten by 0.4 Å or more, to under 3.6 Å, are 1 S–S from 3.94 to 2.12 Å, 1 Ga–S from 3.76 to 3.27 Å and 1 Ga–S from 3.93 to 3.35 Å.", "The crystal's gap in r²SCAN is 3.14 eV, and the vacancy leaves 2.0 empty states in it, about 2.2 eV above the valence band.", "A learned potential (PET-OMat) gave DFT its first guess, and found no other low minimum by pushing the atoms around this vacancy. Four further starting structures for DFT had a new bond between two of the vacancy's anions. One of those gave the lowest form. Also relaxed: the same site from a starting structure with bonded anions, 0.20 eV higher (its largest move is S's 0.76 Å, its shortest new contact is S–S at 2.10 Å and its highest filled level lies about 0.3 eV above the valence band); the same site from its first guess, 0.25 eV higher (its largest move is Ga's 0.11 Å); the same site from a starting structure with bonded anions, 0.38 eV higher (its largest move is Ga's 1.34 Å and its shortest new contact is S–S at 2.12 Å); the same site from a starting structure with bonded anions, 0.56 eV higher.", "The remaining notes are on the crystal's structure and ground state.", "The crystal lies 14 meV per atom above another structure of this formula, one from the Materials Project in space group Fddd."]}, "run_times": {"this_property": ["The learned potential PET-OMat, relaxations of a supercell with a vacancy (69 atoms, 1 defect position): 32 s on 16 vCPUs (AMD EPYC).", "r²SCAN relaxation in a fixed cell, 6 runs (6 k-points): from 22 s (69 atoms, 4 steps) to 60 s (69 atoms, 10 steps) on 16 vCPUs (AMD EPYC), summing to 4.2 min.", "r²SCAN single point, 12 runs (69 atoms): from 19 s (6 k-points) to 51 s (15 k-points) on 16 vCPUs (AMD EPYC), summing to 7.1 min.", "r²SCAN single point, 2 runs (14 atoms): 9 s (30 k-points) and 11 s (75 k-points) on 4 vCPUs (AMD EPYC).", "Together these used 3.2 vCPU-hours.", "Its runs, timed or not, include those on the perfect crystal, but not any shared ones behind its element's energy."]}}